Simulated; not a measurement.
{"formula": "Mg30CoSnO32", "space_group": "P4/mmm", "property": "magnetic ground state among collinear orders", "method": {"name": "r²SCAN+U (U = 2.3 eV on Co)", "program": "dft", "known_error": "On oxides and halides with a U in our tests, it told rightly whether a magnet has a net moment or is an antiferromagnet in 158 of 184, missed measured ordered moments by 0.3 μB on average, and gave an order to 10 of 11 that really have none. Its competing phases and elements may have used any of our builds. Put on one zero, their energies agreed within 0.13 meV per atom in nine of ten, but about one magnetic run in fifty ended in another state."}, "notes": ["The moments are spins alone, and a site's is that within a sphere whose radius is about 0.4 of its atom's shortest bond.", "A label such as O2 counts that element's sites, in the structure's order.", "The values with spin–orbit coupling rest on a further run, with no atom moved and the spins started along c. All the others leave it out.", "In our tests on oxides, the gap in r²SCAN with a U missed measured ones by 0.5 eV on average, and was about as often too wide as too narrow."], "caution": "Some of these results are doubtful; see the notes after them.", "structure": {"cell": {"a": 8.502, "c": 8.491}, "sites": [["Mg", "1a", 0, 0, 0], ["Mg", "1b", 0, 0, 0.5], ["Mg", "2e", 0, 0.5, 0.5], ["Mg", "2f", 0, 0.5, 0], ["Mg", "4j", 0.25, 0.25, 0], ["Mg", "4k", 0.2456, 0.2456, 0.5], ["Mg", "8s", 0.2495, 0, 0.2493], ["Mg", "8t", 0.2451, 0.5, 0.2454], ["Co", "1c", 0.5, 0.5, 0], ["Sn", "1d", 0.5, 0.5, 0.5], ["O", "2g", 0, 0, 0.2492], ["O", "2h", 0.5, 0.5, 0.2314], ["O", "4i", 0, 0.5, 0.2472], ["O", "4l", 0.2487, 0, 0], ["O", "4m", 0.2466, 0, 0.5], ["O", "4n", 0.2426, 0.5, 0], ["O", "4o", 0.2297, 0.5, 0.5], ["O", "8r", 0.2505, 0.2505, 0.2502]], "relaxed_in": "r²SCAN+U (U = 2.3 eV on Co)", "starting_structure": "a calculated one from the Materials Project"}, "values": {"magnetic_order": "antiferromagnetic", "kind_of_order_is_decided_in_this_method": true, "net_moment_μB_per_formula_unit": 0.0, "site_moments_μB": {"Co": [2.5, -2.5], "O2": [0.03, -0.03], "O6": [0.04, -0.04]}, "with_spin_orbit": {"sizes_of_spin_moments_μB": {"Co": 2.5}}, "without_it_on_the_same_k_points": {"sizes_of_spin_moments_μB": {"Co": 2.5}}, "list_of_orders": [{"order": "the ground state's order (spins opposed in all of the Co–Co pairs at 8.50 Å)", "energy_meV_per_magnetic_atom": -6.5}, {"order": "spins opposed in 2/3 of the Co–Co pairs at 8.50 Å", "energy_meV_per_magnetic_atom": -6.4}, {"order": "spins opposed in 1/3 of the Co–Co pairs at 8.50 Å", "energy_meV_per_magnetic_atom": -6.3}, {"order": "parallel spins", "energy_meV_per_magnetic_atom": 0}]}, "ground_state": {"method": "r²SCAN+U", "program": "dft", "energy_above_hull_meV_per_atom": 71}, "notes_on_the_results": {"notes": ["By their coarse meshes of k-points, the list's energies can be several meV off.", "The lowest calculated mixture of competing phases rests on the fitted energy of Co, with which that metal's compounds are usually off by 0.1 eV for each of its atoms, and seldom by over 0.3. Alloys and other metal-rich compounds of Co are left out in r²SCAN+U, and one of them might lower the mixture.", "Spins are opposed in all of the Co–Co pairs at 8.50 Å and in none at 12.02 Å. The spins form alternating (111) layers, 4.9 Å apart. With its spins parallel, the net moment is 3.00 μB per formula unit, which counts the spin outside the spheres too.", "This is the lowest state found from seven collinear starts. The list's distances and energies, per Co, are from rougher runs with fewer k-points, on the structure relaxed from parallel spins. With the full k-points, and relaxed only where that promised a gain, this state lies 6.4 meV per Co below parallel spins. Relaxing this order promised next to no gain, so its structure is the one to which the parallel start relaxed. The list leaves out further states, from −0.4 up.", "The electrons with a U may settle in several states, and this is the lowest that a search found in this cell. The orbitals with a U have less symmetry than the starting structure, and the atoms were free to follow. A run that starts from free atoms' orbitals, with high parallel spins, ends instead in another insulating state with moments of 1.2 μB. That lies 5 meV per atom above the lowest state that a search of the orbitals finds, with both on a starting guess that a learned potential had relaxed and DFT hadn't."]}}